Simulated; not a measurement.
{"material": "amorphous SiO₂/largely crystalline HfO₂ with an oxide layer of 75% Mo and 25% P", "family": "dipole layers between amorphous silica and largely crystalline hafnia", "design": {"dopant": "Mo", "codopant": "P", "share": 25}, "added_cations_1e14_per_cm2": {"Mo": 5.44, "P": 1.81}, "method": "Learned potentials made this structure. NEP89 quenched the two films, and PET-MAD relaxed them, and then, with every mass set to 25 u, melted the middle of the stack at 5000 K, held it at 3200 K for 4.5 ps, cooled it to 1400 K in 9 ps and then to 100 K, and relaxed it. r²SCAN at 500 eV (PAW, Γ point, dipole correction) then relaxed it for up to 12 steps, towards 0.12 eV/Å. Atoms tagged 0 stayed where the potentials put them, and those tagged 2 moved as one body. The undoped stacks' and crystalline oxides' values were calculated beforehand in the DFT code, with the same PAW files. A threshold shift is the vacuum step of a blank, which is the same stack with a layer of HfO₂, less this stack's. In trials with P alone, no chain of bonds joined the silica to the hafnia in 3 of 16 cells. The shift of such a cell is that of two separate faces with the oxide between them, and not of a bonded gate stack.", "check_against_measurements": "This method missed its check: for six elements, differences between mean shifts were 0.32 V off, where 0.25 was allowed and predicting no change gives 0.44. That supports a large change's direction, and not its size. The other quantities are unchecked. No measured shift was compared for Mo. No measured shift was compared for P.", "limits": "There is no silicon channel, gate metal or fixed charge, and the layer was put at the interface by hand. The potentials have no explicit long-range electrostatics. PET-MAD's energies favour large dipoles more than r²SCAN's do, so it probably exaggerates differences between layers. The slab's free faces can set its gap. The melt's height is fixed by an assumed volume for each oxide, which the added thickness mostly repeats.", "note": "This is one small glass. Its step scatters from glass to glass by 0.6 to 1.2 V, depending on the layer, so only the mean of many is a prediction. A state's shares are as the DFT code divides it among the atoms, and another division would give other shares.", "zero_of_the_shifts": "The blank only adds HfO₂ to HfO₂, which should shift nothing, yet its vacuum step lies 0.26 ± 0.05 V from that of the stack with no layer, for an unknown cause. So the zero of these shifts is unsure by about that much, and those from the blank were mostly more negative than the measured ones. This layer's mean shift is negative from the blank and positive from the stack with no layer, so the calculation doesn't show which way it moves a threshold.", "r2SCAN": {"vacuum_step_hafnia_less_silica_eV": 0.768, "slab_gap_eV": 2.086, "highest_filled_state_shares": {"O": 0.94, "Si": 0.0, "Hf": 0.05, "Mo": 0.0, "P": 0.01}, "lowest_empty_state_shares": {"O": 0.53, "Si": 0.47, "Hf": 0.0, "Mo": 0.0, "P": 0.0}, "threshold_shift_V": -1.744, "largest_force_left_eV_per_angstrom": 0.067, "dopants": {"Mo": {"effective_coordination_number": 4.22, "oxygen_bond_angstrom": 1.804, "share_of_its_oxygens_on_Si": 0.14, "share_of_its_oxygens_on_Hf": 0.54}, "P": {"effective_coordination_number": 3.91, "oxygen_bond_angstrom": 1.538, "share_of_its_oxygens_on_Si": 0.12, "share_of_its_oxygens_on_Hf": 0.62}}, "Si_O_Si_bridges": 45, "oxygens_on_one_Si": 5, "O_O_bonds": 0}, "structure_from_the_learned_potentials": {"cell_angstrom": [10.5, 10.5, 31.0], "elements": "O O O O O O Si O Si Si Si O O O O O Si Si Si O O O O O O Si Si Si O O O Si O O O O Si O O O O Si O O O O Si Si O O Si Si O O Si O O O O O Si Si Si Si O O O Si O O O Si O O Hf O O Hf O Hf O O O Hf O Hf O O O O Hf O Hf Hf Hf Hf O O O O O O Hf O O O Hf O Hf O O O O Hf O O Hf Hf O O O Hf O O Hf O Hf O O O Hf Hf O O O Hf Hf O O O O Hf O O O O Mo Mo O O O O O O Mo O Mo P O O O O Mo O O O O O O Mo O O P O O", "tags": "1011100110110100010100100110001000010111100100001000111100111110010101012111221222212211122121112112112221111211222212122112211221112212211122211111111111111111111111111111111", "positions_angstrom": [[7.863, 2.32, 10.245], [5.072, 6.774, 6.604], [5.555, 6.031, 10.352], [8.889, 3.92, 12.168], [1.529, 8.304, 11.851], [7.881, 7.636, 6.267], [1.552, 8.604, 6.609], [6.146, 6.435, 12.947], [4.064, 5.396, 9.995], [4.148, 9.952, 6.442], [6.992, 8.838, 9.654], [2.994, 6.172, 10.976], [2.979, 3.093, 6.511], [3.987, 2.052, 12.475], [3.766, 5.393, 8.334], [9.77, 1.144, 8.699], [4.413, 2.364, 6.743], [3.665, 8.908, 14.066], [8.202, 1.289, 9.102], [4.154, 3.869, 10.547], [1.189, 4.68, 8.093], [5.832, 3.13, 6.435], [1.878, 0.472, 12.05], [2.469, 7.542, 7.474], [9.342, 5.638, 5.546], [1.496, 6.807, 11.267], [3.48, 0.599, 11.973], [9.357, 4.074, 5.992], [6.7, 7.83, 8.458], [0.802, 9.751, 7.473], [0.981, 6.869, 9.746], [0.252, 5.694, 8.954], [4.373, 0.968, 5.894], [9.897, 6.681, 7.954], [2.63, 5.498, 6.011], [8.179, 6.25, 11.286], [3.447, 0.871, 8.896], [8.199, 1.46, 12.702], [0.531, 9.903, 10.082], [6.302, 3.311, 12.068], [0.347, 5.887, 12.03], [7.42, 2.819, 6.715], [1.883, 1.278, 8.713], [4.232, 4.645, 13.043], [0.444, 3.66, 5.905], [4.423, 2.023, 8.331], [1.805, 4.212, 6.636], [0.62, 0.262, 8.712], [6.654, 8.27, 11.064], [3.784, 10.035, 8.034], [9.432, 7.019, 6.414], [6.34, 7.835, 6.881], [4.534, 9.302, 15.365], [9.841, 4.794, 9.916], [6.62, 6.626, 11.435], [4.112, 9.874, 12.821], [8.34, 2.939, 5.306], [7.462, 1.465, 7.648], [3.817, 7.336, 13.637], [3.901, 0.483, 10.398], [4.682, 3.439, 12.044], [9.463, 5.231, 11.438], [4.757, 6.03, 13.699], [3.541, 6.37, 7.059], [8.438, 3.956, 7.391], [7.612, 10.253, 9.515], [2.795, 9.296, 5.737], [7.813, 2.734, 11.854], [5.598, 9.187, 6.317], [4.982, 5.68, 15.266], [0.24, 7.899, 5.87], [0.82, 9.784, 11.691], [7.764, 3.059, 23.675], [1.608, 5.338, 20.614], [2.952, 6.585, 21.486], [4.878, 6.431, 20.653], [7.764, 10.06, 23.676], [3.926, 1.305, 24.172], [9.272, 8.786, 21.84], [1.26, 6.554, 25.268], [7.808, 1.307, 25.633], [10.292, 6.556, 23.874], [10.291, 3.056, 23.876], [7.468, 3.043, 21.627], [2.555, 4.805, 25.644], [1.26, 3.054, 25.268], [1.253, 2.693, 19.62], [2.882, 8.135, 19.917], [6.529, 10.37, 17.094], [7.807, 4.806, 25.631], [6.515, 3.054, 25.262], [3.377, 3.707, 17.015], [9.178, 4.805, 24.16], [2.365, 3.327, 21.438], [6.982, 6.156, 21.545], [7.317, 10.056, 21.553], [0.114, 1.304, 25.688], [3.553, 4.763, 22.144], [0.326, 3.444, 21.598], [5.368, 1.304, 25.694], [0.945, 0.842, 21.662], [5.502, 10.113, 20.312], [1.261, 10.054, 25.268], [0.114, 4.806, 25.69], [2.514, 6.558, 23.686], [6.181, 4.472, 22.01], [10.078, 4.95, 20.352], [6.628, 8.182, 21.42], [4.928, 1.548, 20.286], [10.29, 10.054, 23.877], [10.022, 7.003, 20.305], [0.564, 9.259, 19.943], [5.038, 10.054, 23.881], [6.514, 6.553, 25.261], [2.555, 1.308, 25.645], [5.367, 8.303, 25.693], [2.29, 9.269, 18.3], [9.178, 1.305, 24.16], [0.065, 10.129, 15.21], [2.513, 3.059, 23.685], [7.765, 6.558, 23.675], [4.996, 8.238, 19.814], [8.874, 1.274, 21.897], [2.555, 8.307, 25.642], [3.927, 8.304, 24.171], [8.809, 4.942, 22.03], [7.609, 3.958, 18.578], [5.368, 4.804, 25.693], [7.807, 8.306, 25.63], [10.32, 4.687, 15.462], [2.432, 9.914, 21.459], [2.616, 2.124, 18.222], [0.113, 8.303, 25.69], [5.039, 3.054, 23.881], [3.811, 8.479, 22.098], [6.515, 10.053, 25.262], [9.178, 8.304, 24.16], [10.063, 0.964, 19.107], [3.557, 1.313, 21.913], [6.597, 7.86, 18.504], [5.039, 6.554, 23.879], [3.926, 4.804, 24.172], [2.513, 10.06, 23.686], [6.327, 1.364, 21.857], [8.958, 8.791, 17.235], [4.698, 1.413, 18.166], [4.675, 0.265, 16.629], [10.311, 1.744, 20.584], [10.016, 10.036, 12.579], [8.173, 3.083, 16.864], [8.086, 10.013, 19.658], [2.123, 9.182, 14.419], [8.891, 3.139, 20.077], [7.814, 5.542, 19.807], [4.411, 5.131, 16.946], [1.317, 8.556, 16.704], [7.598, 9.278, 18.089], [10.467, 8.288, 20.974], [4.86, 1.467, 15.465], [5.912, 4.826, 17.8], [3.623, 3.054, 19.834], [0.94, 2.562, 17.022], [9.979, 3.507, 16.598], [4.234, 9.073, 18.02], [2.76, 0.412, 16.958], [9.661, 2.06, 14.963], [2.713, 0.363, 19.594], [0.114, 7.628, 14.63], [7.919, 10.339, 14.77], [9.266, 0.566, 14.11], [3.595, 6.378, 17.734], [6.46, 2.808, 19.752], [0.816, 8.752, 15.24], [9.79, 4.539, 18.208], [1.178, 8.11, 21.949]]}, "structure_after_r2SCAN": {"cell_angstrom": [10.5, 10.5, 31.0], "elements": "O O O O O O Si O Si Si Si O O O O O Si Si Si O O O O O O Si Si Si O O O Si O O O O Si O O O O Si O O O O Si Si O O Si Si O O Si O O O O O Si Si Si Si O O O Si O O O Si O O Hf O O Hf O Hf O O O Hf O Hf O O O O Hf O Hf Hf Hf Hf O O O O O O Hf O O O Hf O Hf O O O O Hf O O Hf Hf O O O Hf O O Hf O Hf O O O Hf Hf O O O Hf Hf O O O O Hf O O O O Mo Mo O O O O O O Mo O Mo P O O O O Mo O O O O O O Mo O O P O O", "tags": "1011100110110100010100100110001000010111100100001000111100111110010101012111221222212211122121112112112221111211222212122112211221112212211122211111111111111111111111111111111", "positions_angstrom": [[7.856, 2.322, 10.231], [5.072, 6.774, 6.604], [5.566, 6.031, 10.345], [8.912, 3.862, 12.15], [1.601, 8.259, 11.797], [7.881, 7.636, 6.267], [1.552, 8.604, 6.609], [6.184, 6.356, 12.948], [4.094, 5.354, 9.993], [4.148, 9.952, 6.442], [7.016, 8.823, 9.664], [2.989, 6.082, 10.948], [2.979, 3.093, 6.511], [3.984, 2.013, 12.449], [3.766, 5.393, 8.334], [9.77, 1.144, 8.699], [4.413, 2.364, 6.743], [3.718, 8.818, 14.007], [8.202, 1.289, 9.102], [4.235, 3.819, 10.508], [1.189, 4.68, 8.093], [5.832, 3.13, 6.435], [1.885, 0.42, 12.034], [2.469, 7.542, 7.474], [9.342, 5.638, 5.546], [1.516, 6.75, 11.262], [3.49, 0.553, 11.97], [9.357, 4.074, 5.992], [6.7, 7.83, 8.458], [0.802, 9.751, 7.473], [0.987, 6.857, 9.742], [0.252, 5.694, 8.954], [4.373, 0.968, 5.894], [9.897, 6.681, 7.954], [2.63, 5.498, 6.011], [8.195, 6.198, 11.257], [3.447, 0.871, 8.896], [8.275, 1.362, 12.643], [0.56, 9.868, 10.048], [6.333, 3.222, 12.09], [0.364, 5.826, 11.997], [7.42, 2.819, 6.715], [1.883, 1.278, 8.713], [4.258, 4.597, 12.988], [0.444, 3.66, 5.905], [4.423, 2.023, 8.331], [1.805, 4.212, 6.636], [0.62, 0.262, 8.712], [6.707, 8.235, 11.071], [3.784, 10.035, 8.034], [9.432, 7.019, 6.414], [6.34, 7.835, 6.881], [4.614, 9.056, 15.307], [9.84, 4.771, 9.888], [6.645, 6.587, 11.442], [4.15, 9.824, 12.778], [8.34, 2.939, 5.306], [7.462, 1.465, 7.648], [3.827, 7.263, 13.494], [3.902, 0.464, 10.384], [4.72, 3.378, 12.026], [9.475, 5.175, 11.427], [4.768, 5.97, 13.677], [3.541, 6.37, 7.059], [8.438, 3.956, 7.391], [7.624, 10.238, 9.494], [2.795, 9.296, 5.737], [7.847, 2.658, 11.868], [5.598, 9.187, 6.317], [4.933, 5.623, 15.239], [0.24, 7.899, 5.87], [0.858, 9.714, 11.654], [7.836, 2.832, 23.588], [1.686, 5.104, 20.524], [3.019, 6.35, 21.406], [4.961, 6.208, 20.588], [7.835, 9.833, 23.588], [3.997, 1.078, 24.085], [9.353, 8.584, 21.737], [1.331, 6.328, 25.18], [7.879, 1.08, 25.545], [10.363, 6.33, 23.786], [10.362, 2.829, 23.788], [7.546, 2.831, 21.551], [2.626, 4.578, 25.556], [1.332, 2.828, 25.18], [1.301, 2.465, 19.514], [2.961, 7.897, 19.834], [6.618, 10.097, 17.028], [7.879, 4.58, 25.543], [6.586, 2.827, 25.175], [3.507, 3.457, 16.913], [9.249, 4.579, 24.072], [2.439, 3.102, 21.359], [7.063, 5.936, 21.483], [7.4, 9.84, 21.469], [0.185, 1.078, 25.601], [3.621, 4.533, 22.053], [0.404, 3.19, 21.506], [5.439, 1.077, 25.606], [0.982, 0.564, 21.557], [5.615, 9.909, 20.196], [1.332, 9.827, 25.181], [0.185, 4.579, 25.602], [2.585, 6.331, 23.599], [6.269, 4.26, 21.954], [10.163, 4.71, 20.267], [6.694, 7.97, 21.363], [5.012, 1.329, 20.216], [10.362, 9.828, 23.789], [10.075, 6.752, 20.262], [0.615, 8.98, 19.79], [5.11, 9.828, 23.793], [6.586, 6.327, 25.174], [2.626, 1.081, 25.557], [5.438, 8.077, 25.606], [2.37, 9.026, 18.228], [9.249, 1.078, 24.073], [-0.008, 9.791, 15.117], [2.584, 2.832, 23.597], [7.836, 6.332, 23.588], [5.064, 8.023, 19.776], [8.946, 1.063, 21.801], [2.627, 8.08, 25.554], [3.998, 8.078, 24.083], [8.895, 4.701, 21.942], [7.659, 3.748, 18.51], [5.439, 4.578, 25.606], [7.878, 8.079, 25.542], [10.302, 4.434, 15.341], [2.507, 9.706, 21.393], [2.672, 1.887, 18.131], [0.184, 8.077, 25.602], [5.11, 2.828, 23.793], [3.893, 8.259, 21.996], [6.586, 9.827, 25.175], [9.25, 8.078, 24.072], [10.107, 0.73, 19.006], [3.614, 1.082, 21.822], [6.657, 7.588, 18.464], [5.11, 6.327, 23.791], [3.997, 4.578, 24.084], [2.584, 9.834, 23.598], [6.399, 1.151, 21.78], [8.989, 8.432, 17.137], [4.782, 1.182, 18.098], [4.778, 0.023, 16.601], [10.377, 1.509, 20.483], [10.018, 9.884, 12.493], [8.244, 2.848, 16.806], [8.186, 9.733, 19.567], [2.181, 9.15, 14.359], [8.962, 2.907, 19.978], [7.886, 5.308, 19.737], [4.453, 4.94, 16.908], [1.396, 8.333, 16.599], [7.672, 8.98, 18.024], [10.537, 8.06, 20.873], [4.962, 1.191, 15.399], [5.997, 4.654, 17.69], [3.676, 2.808, 19.747], [1.024, 2.37, 16.905], [10.032, 3.298, 16.544], [4.316, 8.839, 17.946], [2.838, 0.178, 16.883], [9.708, 1.795, 14.936], [2.763, 0.13, 19.498], [0.4, 7.346, 14.462], [7.857, 10.172, 14.66], [9.265, 0.345, 14.063], [3.59, 6.106, 17.771], [6.513, 2.618, 19.673], [0.922, 8.531, 15.142], [9.872, 4.345, 18.115], [1.249, 7.898, 21.847]]}, "run_times": ["melt and quench of 2 cells with the learned potential PET-MAD, 64 runs (175 atoms): 2,249 to 5,786 s each on 4 vCPUs (AMD EPYC, Intel Xeon).", "r²SCAN relaxation, 127 runs (175 atoms): 171 to 1,363 s each on 16 vCPUs (AMD EPYC, Intel Xeon).", "HSE06 single point, 3 runs (175 atoms): 626 to 751 s each on 16 vCPUs (AMD EPYC).", "r²SCAN relaxation (175 atoms): 1,046 s on 16 vCPUs (Intel Xeon)."]}